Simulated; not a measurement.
{"formula": "Ca5(BO3)3F", "space_group": "Cm", "property": "relaxed structure and ground state", "method": {"name": "r²SCAN", "program": "dft", "in_general": "The crystal is relaxed with density functional theory in a plane-wave PAW code, using r²SCAN, a meta-GGA functional, with spin. DFT starts from a learned potential's guess (PET-MAD or PET-OMat) where that lies near the starting structure, and from the starting structure too where the guess goes far. A few collinear magnetic orders are tried wherever a moment survives, and the relaxation keeps the starting symmetry unless such an order lowers it. All this is at 0 K, for perfectly ordered crystals, without zero-point energy, spin–orbit coupling, a Hubbard U or long-range dispersion forces."}, "structure": {"cell": {"a": 8.122, "b": 16.041, "c": 3.534, "beta": 100.77}, "sites": [["Ca", "2a", 0, 0, 0], ["Ca", "4b", 0.112, 0.3824, 0.2933], ["Ca", "4b", 0.235, 0.1783, 0.6357], ["B", "2a", 0.3542, 0, 0.6758], ["B", "4b", 0.4194, 0.304, 0.0495], ["O", "2a", 0.1822, 0, 0.5869], ["O", "4b", 0.0569, 0.1453, 0.06], ["O", "4b", 0.2639, 0.3272, 0.8476], ["O", "4b", 0.4321, 0.2282, 0.2368], ["O", "4b", 0.4413, 0.0742, 0.7212], ["F", "2a", 0.7952, 0, 0.3928]], "relaxed_in": "r²SCAN", "starting_structure": "a measured one from the Crystallography Open Database", "before_relaxation": {"space_group": "Cm", "cell": {"a": 8.129, "b": 16.051, "c": 3.539, "beta": 100.94}, "sites": [["Ca", "2a", 0, 0, 0], ["Ca", "4b", 0.1125, 0.3825, 0.2958], ["Ca", "4b", 0.2343, 0.1782, 0.6337], ["B", "2a", 0.3556, 0, 0.674], ["B", "4b", 0.42, 0.3043, 0.047], ["O", "2a", 0.1826, 0, 0.581], ["O", "4b", 0.0566, 0.1439, 0.055], ["O", "4b", 0.263, 0.3278, 0.843], ["O", "4b", 0.4359, 0.2293, 0.235], ["O", "4b", 0.444, 0.0737, 0.722], ["F", "2a", 0.7952, 0, 0.388]]}}, "values": {"volume_Å3_per_atom": 12.56, "density_g_per_cm3": 2.91, "formation_energy_eV_per_atom": -3.233, "cohesive_energy_eV_per_atom": 6.31, "band_gap_eV": 4.91, "least_direct_gap_eV": 4.91, "magnetic_order": "none"}, "measured": ["Measured at an unlisted temperature: a = 8.129 Å, b = 16.051 Å, c = 3.539 Å and β = 100.94° (Acta Crystallographica C 45, 1861, 1989; COD 2018872). The relaxed volume is 0.2% smaller. In the measured cell, the relaxed fractional coordinates put every atom within 0.03 Å of its measured place."], "notes_on_the_results": {"notes": ["Relaxed Ca₅(BO₃)₃F: space group Cm, 18 atoms in the primitive cell, 12.56 Å³ per atom, 2.91 g/cm³", "Neighbours: Ca1 has 4 O (1 at 2.26, 1 at 2.31 and 2 at 2.38 Å) and 2 F at 2.36 and 2.46 Å [CaO₄F₂ octahedron, angles 81 to 101°]. Ca2 has 5 O at 2.28 to 2.35 Å and 1 F at 2.39 Å [CaO₅F octahedron, angles 80 to 99°]. Ca3 has 8 O (6 at 2.33 to 2.54 and 2 at 2.89 to 3.00 Å). B1 and B2 have 3 O at 1.37 to 1.38 Å. O1 has 1 B at 1.37 Å and 4 Ca (1 at 2.26, 1 at 2.31 and 2 at 2.89 Å). O2, O3 and O5 have 1 B at 1.38 Å and 3 Ca at 2.29 to 2.50 Å. O4 has 1 B at 1.38 Å and 4 Ca (3 at 2.28 to 2.54 and 1 at 3.00 Å). F has 4 Ca (1 at 2.36, 2 at 2.39 and 1 at 2.46 Å). The shortest Ca–B distance is 2.76 Å and Ca–Ca 3.53 Å.", "Formation energy: −3.233 eV per atom, from fcc Ca (space group Fm-3m), α-rhombohedral B (space group R-3m), O₂ molecules and F₂ molecules.", "Magnetism: no moments survive from a start with parallel spins.", "Band gap (r²SCAN): 4.91 eV, direct, at Γ."]}, "run_times": {"this_calculation": ["r²SCAN single point (18 atoms, 48 k-points, spin-polarised): 28 s on 4 vCPUs (AMD EPYC).", "r²SCAN single point (18 atoms, 192 k-points): 8 s on 16 vCPUs (AMD EPYC).", "r²SCAN relaxation (18 atoms, 48 k-points, 5 steps): 12 s on 16 vCPUs (Intel Xeon).", "r²SCAN single point with band energies (18 atoms, 48 k-points, bands at 94 k-points): 40 s on 16 vCPUs (Intel Xeon).", "r²SCAN single point with band energies (18 atoms, 48 k-points, bands at 15 k-points): 13 s on 4 vCPUs (AMD EPYC).", "Together these used 19 vCPU-minutes."]}}